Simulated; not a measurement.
{"material": "amorphous Ga₀.₆Al₀.₄O₁.₅ on InP", "family": "amorphous insulators on silicon, germanium and other cubic channels", "design": {"channel": "InP", "host": "Ga", "guest": "Al", "share": 0.4, "nitrogen": 0}, "what": "one cell of amorphous Ga₀.₆Al₀.₄O₁.₅", "formula": "Al20Ga30O75", "method": "Quenched from the melt with the learned potential PET-MAD, which also gave the vibrations, and relaxed with its cell in r²SCAN (our DFT code). The gap with vibrations is from one snapshot, so its difference from the gap at rest is noisy. A gap is at Γ. It passes over one filled level for every 20 anions, and up to as many empty ones that are spread over fewer than ten atoms. The optical permittivity is from r²SCAN in VASP.", "check_against_measurements": {"summary": "This method failed its check, against internal photoemission from one group on 12 channels and photoemission from seven groups on silicon. Between channels, a change in the insulator's conduction edge over the channel's valence edge was 0.68 eV off (root mean square), where 0.5 was allowed and predicting no change gives 0.70. A change of insulator was 0.69 eV off for electrons, against 0.64, and 0.87 for holes, against 0.92. Without silica, both were about twice as far off as predicting no change. Against internal photoemission, the conduction edges of insulators other than silica lay 0.5 eV too low on silicon, on average, and 0.5 eV too high on germanium. Barriers for holes were 0.7 eV too high on average, and Al₂O₃'s and HfO₂'s on silicon 0.9 to 2.3 eV too high. Nine of the alloy channels weren't compared, SiGe among them. The channel's gap, which the barrier for electrons subtracts, is unchecked, as are the density, the permittivity and the bonds.", "properties": {}}, "caveats": ["By our own rule, a cell is partly crystallised if its cations' strongest Bragg peak is over half a perfect crystal's. Glassy ones have 0.15 to 0.4 of it, and some lie between.", "The hybrid's gaps of these glasses can miss those of real films by about 2 eV either way. Silica's is 9.9 eV against a measured 8.9 (Afanas'ev and Stesmans, 2000)."], "quench_ps": 13.8, "partly_crystallised": false, "density_g_cm3": 4.244, "optical_permittivity_zz": 3.131, "gap_ev": {"r2scan": 2.933, "hse06": 4.081, "dielectric_dependent_pbe0": 5.522, "dielectric_dependent_pbe0_with_vibrations": 5.286}, "cations": {"Al": {"anions_around": 4.35, "median_bond_angstrom": 1.791}, "Ga": {"anions_around": 4.433, "median_bond_angstrom": 1.87}}, "largest_force_left_ev_angstrom": 0.047, "structure_from_learned_potential": {"lattice_angstrom": [[11.476, 0.0, 0.0], [0.0, 11.476, 0.0], [0.0, 0.0, 11.476]], "sites_fractional": [["O", 0.0132, 0.6965, 0.3412], ["O", 0.7275, 0.3649, 0.0433], ["Ga", 0.44, 0.974, 0.9263], ["O", 0.4202, 0.1353, 0.8927], ["Ga", 0.6553, 0.7587, 0.8346], ["O", 0.4392, 0.4379, 0.6781], ["O", 0.5799, 0.348, 0.8184], ["Al", 0.8578, 0.2359, 0.4533], ["Al", 0.141, 0.1913, 0.7167], ["O", 0.3139, 0.7152, 0.726], ["O", 0.1978, 0.9544, 0.6332], ["O", 0.1897, 0.4833, 0.6399], ["Ga", 0.8912, 0.7836, 0.3078], ["Al", 0.2947, 0.4252, 0.7333], ["O", 0.7841, 0.3735, 0.4976], ["Al", 0.6094, 0.4477, 0.1002], ["O", 0.0376, 0.1577, 0.2253], ["Ga", 0.2785, 0.8257, 0.6014], ["O", 0.3119, 0.8298, 0.4225], ["Al", 0.2801, 0.198, 0.9175], ["O", 0.0037, 0.508, 0.5435], ["O", 0.3398, 0.5139, 0.8506], ["O", 0.1968, 0.2544, 0.5835], ["Ga", 0.6409, 0.8787, 0.4094], ["O", 0.0055, 0.296, 0.4643], ["O", 0.5555, 0.6302, 0.7725], ["Al", 0.0962, 0.6076, 0.6202], ["O", 0.2914, 0.9347, 0.9781], ["O", 0.7867, 0.8078, 0.435], ["O", 0.0846, 0.4209, 0.2451], ["O", 0.7757, 0.7394, 0.2025], ["Al", 0.083, 0.373, 0.5799], ["Ga", 0.2069, 0.7026, 0.0713], ["O", 0.3653, 0.7017, 0.9947], ["O", 0.0426, 0.3194, 0.7225], ["O", 0.1665, 0.5537, 0.1017], ["Al", 0.2967, 0.2246, 0.4713], ["Ga", 0.0267, 0.1826, 0.0672], ["O", 0.1195, 0.9413, 0.3851], ["O", 0.0313, 0.0212, 0.023], ["Ga", 0.2996, 0.1718, 0.2043], ["O", 0.5732, 0.7344, 0.3859], ["Ga", 0.6755, 0.6479, 0.2955], ["Ga", 0.9613, 0.3546, 0.8528], ["O", 0.8162, 0.6978, 0.8535], ["O", 0.6332, 0.9803, 0.5296], ["Ga", 0.8516, 0.5185, 0.495], ["O", 0.6262, 0.2108, 0.417], ["Ga", 0.7896, 0.0847, 0.9377], ["O", 0.3769, 0.3512, 0.4461], ["Ga", 0.1539, 0.7595, 0.3779], ["O", 0.3719, 0.435, 0.2151], ["Al", 0.9214, 0.9253, 0.0793], ["Ga", 0.4071, 0.7069, 0.3609], ["O", 0.5341, 0.5091, 0.9818], ["O", 0.8882, 0.0923, 0.4128], ["O", 0.796, 0.178, 0.5982], ["O", 0.0275, 0.3413, 0.0005], ["O", 0.2633, 0.2937, 0.8006], ["O", 0.8176, 0.2954, 0.2927], ["O", 0.8344, 0.4506, 0.8169], ["Ga", 0.0047, 0.7456, 0.8691], ["Ga", 0.1467, 0.9711, 0.9193], ["O", 0.4225, 0.6222, 0.5161], ["O", 0.3156, 0.0146, 0.2369], ["O", 0.5422, 0.899, 0.8313], ["Al", 0.2947, 0.659, 0.8643], ["Ga", 0.2751, 0.9868, 0.3938], ["O", 0.8211, 0.0107, 0.8029], ["O", 0.6112, 0.3585, 0.2263], ["O", 0.1551, 0.6978, 0.9186], ["Ga", 0.3487, 0.8858, 0.1454], ["Ga", 0.4635, 0.6922, 0.6552], ["O", 0.9389, 0.8535, 0.6182], ["Al", 0.4667, 0.3628, 0.3085], ["Ga", 0.5664, 0.9382, 0.673], ["Al", 0.8576, 0.5884, 0.7545], ["O", 0.5638, 0.4511, 0.4076], ["O", 0.4366, 0.7556, 0.2009], ["O", 0.9275, 0.9214, 0.2306], ["O", 0.0619, 0.8854, 0.8162], ["Ga", 0.9984, 0.0295, 0.327], ["O", 0.9434, 0.7873, 0.0171], ["O", 0.81, 0.6271, 0.6112], ["Al", 0.8094, 0.7879, 0.591], ["Ga", 0.6478, 0.1386, 0.5558], ["O", 0.36, 0.0889, 0.4755], ["Al", 0.7023, 0.388, 0.3616], ["Ga", 0.0207, 0.4796, 0.1035], ["O", 0.2187, 0.2253, 0.3366], ["O", 0.0094, 0.6271, 0.7511], ["O", 0.4486, 0.846, 0.6091], ["Ga", 0.641, 0.9805, 0.1318], ["O", 0.1556, 0.725, 0.5467], ["O", 0.8619, 0.1721, 0.0627], ["O", 0.4956, 0.9503, 0.0737], ["O", 0.7753, 0.539, 0.3536], ["O", 0.5978, 0.5812, 0.1752], ["O", 0.8566, 0.2315, 0.8359], ["O", 0.2307, 0.2023, 0.0629], ["O", 0.6843, 0.8156, 0.6814], ["Al", 0.5712, 0.133, 0.2969], ["Al", 0.8736, 0.1236, 0.717], ["Al", 0.5002, 0.4895, 0.8301], ["O", 0.2004, 0.8168, 0.174], ["Ga", 0.0689, 0.2826, 0.3197], ["O", 0.2596, 0.6292, 0.3348], ["O", 0.6553, 0.1684, 0.9196], ["O", 0.1727, 0.1117, 0.8488], ["O", 0.4442, 0.2114, 0.2615], ["O", 0.5577, 0.1144, 0.6891], ["O", 0.5963, 0.9753, 0.2914], ["O", 0.8924, 0.5528, 0.0578], ["Al", 0.7598, 0.252, 0.154], ["Al", 0.05, 0.94, 0.6677], ["O", 0.0195, 0.0938, 0.6791], ["O", 0.6565, 0.1387, 0.1681], ["Al", 0.5446, 0.1936, 0.8198], ["Ga", 0.727, 0.3278, 0.8868], ["Ga", 0.5077, 0.6686, 0.0689], ["Ga", 0.8082, 0.6886, 0.0422], ["Ga", 0.2343, 0.5018, 0.2412], ["Ga", 0.4569, 0.4661, 0.5238], ["O", 0.6472, 0.7302, 0.9961], ["O", 0.7712, 0.9544, 0.0428]]}, "structure_after_r2scan": {"lattice_angstrom": [[11.229, 0.116, 0.102], [0.116, 11.658, -0.036], [0.102, -0.036, 11.452]], "sites_fractional": [["O", 0.015, 0.696, 0.3361], ["O", 0.7294, 0.3648, 0.0419], ["Ga", 0.4399, 0.9745, 0.9333], ["O", 0.4182, 0.133, 0.9018], ["Ga", 0.655, 0.7578, 0.8347], ["O", 0.4441, 0.4385, 0.6761], ["O", 0.5741, 0.3449, 0.8223], ["Al", 0.8511, 0.2393, 0.4588], ["Al", 0.1413, 0.1911, 0.7156], ["O", 0.3136, 0.7129, 0.7243], ["O", 0.2009, 0.9508, 0.6168], ["O", 0.195, 0.4777, 0.6364], ["Ga", 0.8933, 0.7877, 0.3065], ["Al", 0.2975, 0.4228, 0.7351], ["O", 0.7788, 0.3796, 0.4974], ["Al", 0.6092, 0.4499, 0.0994], ["O", 0.0347, 0.1577, 0.2286], ["Ga", 0.2784, 0.8164, 0.5957], ["O", 0.3124, 0.8283, 0.4167], ["Al", 0.2759, 0.1987, 0.9199], ["O", 0.0084, 0.5049, 0.5392], ["O", 0.3387, 0.5147, 0.8498], ["O", 0.2011, 0.2513, 0.5843], ["Ga", 0.6374, 0.8779, 0.4137], ["O", 0.0027, 0.2935, 0.4689], ["O", 0.5585, 0.6289, 0.7725], ["Al", 0.1027, 0.6029, 0.6141], ["O", 0.2889, 0.9325, 0.9828], ["O", 0.7877, 0.8083, 0.436], ["O", 0.0837, 0.4205, 0.2444], ["O", 0.7771, 0.7435, 0.2011], ["Al", 0.0852, 0.3706, 0.5796], ["Ga", 0.2031, 0.7028, 0.0728], ["O", 0.3641, 0.7002, 0.9942], ["O", 0.0441, 0.3197, 0.7231], ["O", 0.1669, 0.5543, 0.1004], ["Al", 0.3003, 0.224, 0.4674], ["Ga", 0.0297, 0.1818, 0.0698], ["O", 0.1122, 0.9434, 0.3877], ["O", 0.0305, 0.021, 0.0231], ["Ga", 0.2945, 0.166, 0.2072], ["O", 0.5749, 0.7349, 0.3855], ["Ga", 0.6797, 0.6503, 0.2918], ["Ga", 0.961, 0.3579, 0.8552], ["O", 0.8231, 0.7012, 0.8505], ["O", 0.6347, 0.9794, 0.5343], ["Ga", 0.8533, 0.5193, 0.4938], ["O", 0.6189, 0.2078, 0.4232], ["Ga", 0.7917, 0.0871, 0.9417], ["O", 0.3765, 0.351, 0.4439], ["Ga", 0.1578, 0.7579, 0.3673], ["O", 0.3766, 0.4306, 0.2067], ["Al", 0.9222, 0.9257, 0.0805], ["Ga", 0.4105, 0.7042, 0.3585], ["O", 0.5366, 0.5122, 0.9805], ["O", 0.8763, 0.0968, 0.4148], ["O", 0.7894, 0.1858, 0.604], ["O", 0.0288, 0.3421, 0.0009], ["O", 0.2669, 0.2944, 0.8044], ["O", 0.8216, 0.2989, 0.2931], ["O", 0.8339, 0.4545, 0.8154], ["Ga", 0.0041, 0.75, 0.8623], ["Ga", 0.1464, 0.9716, 0.9163], ["O", 0.4242, 0.6215, 0.5153], ["O", 0.3079, 0.0126, 0.242], ["O", 0.5382, 0.8953, 0.8334], ["Al", 0.2943, 0.6591, 0.8637], ["Ga", 0.2688, 0.9857, 0.4045], ["O", 0.8219, 0.0171, 0.8032], ["O", 0.6164, 0.3567, 0.2229], ["O", 0.1524, 0.7, 0.9201], ["Ga", 0.3453, 0.8855, 0.1507], ["Ga", 0.4685, 0.6901, 0.6532], ["O", 0.9407, 0.855, 0.6178], ["Al", 0.4676, 0.3593, 0.3049], ["Ga", 0.5637, 0.9358, 0.6759], ["Al", 0.8626, 0.5885, 0.7527], ["O", 0.5615, 0.4529, 0.4003], ["O", 0.439, 0.7568, 0.1991], ["O", 0.9242, 0.9248, 0.232], ["O", 0.0674, 0.8866, 0.8099], ["Ga", 0.9916, 0.0333, 0.3291], ["O", 0.9452, 0.7904, 0.0161], ["O", 0.8135, 0.629, 0.6103], ["Al", 0.8129, 0.7871, 0.5903], ["Ga", 0.643, 0.1355, 0.5601], ["O", 0.366, 0.089, 0.4684], ["Al", 0.7065, 0.3974, 0.3572], ["Ga", 0.0214, 0.4783, 0.1019], ["O", 0.2154, 0.2286, 0.3379], ["O", 0.0163, 0.627, 0.7465], ["O", 0.4513, 0.8413, 0.6064], ["Ga", 0.6411, 0.9825, 0.1377], ["O", 0.1586, 0.7182, 0.539], ["O", 0.8622, 0.1748, 0.0638], ["O", 0.4947, 0.9525, 0.0796], ["O", 0.7798, 0.5413, 0.3511], ["O", 0.6005, 0.581, 0.1753], ["O", 0.8582, 0.2355, 0.8361], ["O", 0.2208, 0.1974, 0.0657], ["O", 0.6849, 0.8137, 0.6826], ["Al", 0.5662, 0.1281, 0.3058], ["Al", 0.8721, 0.1286, 0.7181], ["Al", 0.502, 0.4901, 0.8292], ["O", 0.1971, 0.8113, 0.1825], ["Ga", 0.0605, 0.2849, 0.3193], ["O", 0.2659, 0.6246, 0.33], ["O", 0.6537, 0.1703, 0.9248], ["O", 0.1733, 0.1117, 0.8466], ["O", 0.4425, 0.2102, 0.2586], ["O", 0.5526, 0.1106, 0.696], ["O", 0.5917, 0.9733, 0.2969], ["O", 0.8918, 0.5546, 0.0567], ["Al", 0.7546, 0.2539, 0.1574], ["Al", 0.0514, 0.9426, 0.6625], ["O", 0.0209, 0.0951, 0.6762], ["O", 0.6592, 0.1362, 0.1787], ["Al", 0.5414, 0.1924, 0.8255], ["Ga", 0.7244, 0.3261, 0.8874], ["Ga", 0.5087, 0.6687, 0.0681], ["Ga", 0.8116, 0.6916, 0.0415], ["Ga", 0.2364, 0.4995, 0.2369], ["Ga", 0.4544, 0.466, 0.5208], ["O", 0.6487, 0.7307, 0.9955], ["O", 0.7713, 0.9574, 0.0426]]}, "run_times": ["r²SCAN and HSE06 on the channel's crystal in our DFT code (8 atoms): 28 s on 16 vCPUs (AMD EPYC).", "melt, quench and vibrations of the glass with PET-MAD, 6 runs (125 atoms): 1,431 to 3,516 s each on 4 vCPUs (AMD EPYC, Intel Xeon).", "r²SCAN relaxation of the glass in our DFT code, 6 runs (125 atoms): 185 to 654 s each on 16 vCPUs (AMD EPYC, Intel Xeon).", "levels of the glass in our DFT code, once with HSE06 and twice with dielectric-dependent PBE0, 6 runs (125 atoms): 289 to 630 s each on 16 vCPUs (AMD EPYC, Intel Xeon).", "melt and quench of the insulator on the channel with PET-MAD, 10 runs (270 atoms): 1,260 to 2,231 s each on 16 vCPUs (AMD EPYC).", "r²SCAN relaxation of the stack in our DFT code, 10 runs (270 atoms): 179 to 487 s each on 16 vCPUs (AMD EPYC, Intel Xeon)."]}